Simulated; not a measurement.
{"formula": "Hf4MoS", "space_group": "C2/m", "property": "orbital make-up of the electronic states", "method": {"name": "r²SCAN, with Löwdin's projections of the states", "program": "our DFT code", "known_error": "In our tests on 61 crystals, our DFT code and VASP agreed within 0.05 eV on a centre and 1 point on a share nine times in ten, but another choice of orbitals often changes a share by 10 to 60% of itself, and typically moves a centre by 0.1 eV, or by 0.3 for an early metal's d and 0.7 for a metal's p."}, "notes": ["Our DFT code projects the states on free atoms' orbitals, made orthogonal by Löwdin's method, and our own script averages over energy, so counts and shares are approximate.", "A shell's centre is the mean energy of the middle 80% of its filled states, over all its element's atoms, and its marks are the means around their 10% and 90% points. Its count includes its share of the bonds, so a formally empty shell has one too.", "Energies are from the Fermi level, and states are counted down to −17 eV. A shell may have gaps between its marks, so its centre is a mean and needn't be a level. Weight in a distant band can pull a mark far out, and the centre too.", "Densities of states are of both spins, and are converged to about 5%, except beside narrow peaks and in dips. Those at the Fermi level are averaged over about 0.1 eV, so beside a steep edge they take in its tail.", "The rest of the states lies in shells that aren't named, such as most elements' outer s, or in no orbital, as between the atoms. Most metals' empty p shells aren't projected on, so their neighbours' counts and shares take in part of that weight.", "These states are calculated without spin–orbit coupling, which would split Hf 5d."], "structure": {"cell": {"a": 11.335, "b": 3.413, "c": 8.121, "beta": 130.24}, "sites": [["Hf", "4i", 0.2611, 0, 0.8577], ["Hf", "4i", 0.4231, 0, 0.6516], ["Mo", "2a", 0, 0, 0], ["S", "2c", 0, 0, 0.5]], "relaxed_in": "r²SCAN", "starting_structure": "a calculated one from the Alexandria database"}, "values": {"filled_shells": {"Hf 5d": {"electrons_per_atom": 3.0, "centre_eV": -2.01, "lower_mark_eV": -5.7, "upper_mark_eV": -0.6}, "Mo 4d": {"electrons_per_atom": 5.5, "centre_eV": -1.7, "lower_mark_eV": -2.9, "upper_mark_eV": -0.8}, "S 3p": {"electrons_per_atom": 4.4, "centre_eV": -6.15, "lower_mark_eV": -7.2, "upper_mark_eV": -3.3}}, "states_at_the_fermi_level_per_eV_per_atom": 0.52, "mean_states_per_eV_per_atom_in_ranges_from_the_fermi_level": {"−1.5 to 0 eV": 0.95, "−0.3 to 0 eV": 0.38, "0 to 0.3 eV": 0.55, "0 to 1.5 eV": 0.64}, "shares_at_the_fermi_level_percent": {"Hf 5d": 81, "Mo 4d": 9, "S 3p": 2, "the rest": 9}, "states_at_the_fermi_level_per_eV_per_atom_of_its_element": {"Hf 5d": 0.64, "Mo 4d": 0.27, "S 3p": 0.049}}, "ground_state": {"method": "r²SCAN", "program": "our DFT code", "energy_above_hull_meV_per_atom": 59, "magnetic_order": "none"}, "notes_on_the_results": {"notes": ["Within 1.5 eV of the Fermi level the density of states, per eV and atom and averaged over about 0.1 eV, is highest (1.64) at −1.05 eV. It stays above half of that from −2.53 to −0.68 eV, which reaches beyond those 1.5 eV. Within 1.5 eV of the Fermi level it is lowest (0.30) at −0.25 eV."]}, "run_times": {"this_property": ["Our DFT code, r²SCAN single point with density of states (6 atoms, 11×11×11 k-mesh, 21×21×21 k-mesh for the density of states): 97 s on 16 vCPUs (AMD EPYC)."]}}